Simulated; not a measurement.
{"formula": "Ca2V2O7", "space_group": "C2/m", "property": "point defect", "of": {"defect": "Ca vacancy"}, "method": {"name": "r²SCAN supercell at one k-point, searched from several starting structures in PBEsol, corrected for its size, and set against HSE06's band edges", "program": "VASP 6.6.1, with our DFT code for the band edges and the permittivity, and pydefect 0.10.1 for the correction"}, "notes": ["Charges from +4 to −2 were calculated, in a supercell of 66 atoms whose images lie 9.9 Å apart. There, at one mean-value k-point, away from Γ, VASP relaxed 38 defect structures with PBEsol, and then, with r²SCAN, the best at each charge that the defect held. A relaxation stops, often at its first step in the second functional, once it is predicted to gain under 4 meV more in the first or 8 meV in the second, and that gain is counted. One that runs out of steps may have up to 50 meV left. The size correction (after Kumagai and Oba) uses a static permittivity of 8.1 to 10.2 by axis.", "Only the nearest neighbours are listed, so longer bonds may be left out.", "The remaining notes are on the crystal's structure and ground state.", "In our tests on thirteen oxides of pentavalent V, the gap in r²SCAN was from 13% narrower than the measured one to 30% wider, and more often wider."], "caution": "Some of these results are doubtful; see the notes after them.", "values": {"stable_charges": null, "transition_levels": null, "formation_energy_with_fermi_level_at_valence_band_top_eV": null, "formation_energy_with_fermi_level_in_mid_gap_eV": null}, "structure": {"cell": {"a": 7.221, "b": 9.262, "c": 4.951, "beta": 102.31}, "sites": [["Ca", "4g", 0, 0.3054, 0], ["V", "4i", 0.225, 0, 0.4105], ["O", "2c", 0, 0, 0.5], ["O", "4i", 0.3864, 0, 0.7123], ["O", "8j", 0.2408, 0.1503, 0.2227]], "relaxed_in": "r²SCAN", "starting_structure": "a calculated one from the Alexandria database"}, "ground_state": {"method": "r²SCAN", "program": "our DFT code", "energy_above_hull_meV_per_atom": 0, "magnetic_order": "none"}, "notes_on_the_results": {"notes": ["The band edges are HSE06's, by our DFT code, 4.8 eV apart. Aligned by the mean electrostatic potential, HSE06's valence-band top lies 0.68 eV below r²SCAN's, and its conduction-band bottom 0.53 eV above r²SCAN's, whose gap is 3.57 eV with the supercell's settings. Unless it is said below, a deep level stays put while those edges move, so its depth changes by that edge's shift.", "The defect's levels aren't settled, since at a charge of +1 the whole cell rearranged. Started from the same rearrangement, the perfect supercell gains nothing that matters in PBEsol, so the rearrangement is the defect's own, and reaches too far for this cell.", "The study goes on without counting those runs of the defect, so none of the numbers below is settled. That leaves no calculated state at a charge of +1, though one there may be stable. It may lie far lower, so any formation energy below may be far too high, and any charge beyond those that were calculated is a guess. As the Fermi level rises through the gap, the defect's charge goes from +3 to +2, then 0, then −1, then −2. (+3/+2) lies 0.08 eV above the valence-band top and 4.70 eV below the conduction-band bottom. (+2/0) isn't settled: at a charge of +1, a state that holds its electron may be missing. Whatever that state's energy, the charges +2 and 0 cross 0.99 eV above the valence-band top and 3.79 eV below the conduction-band bottom. The charge of 0 may not be stable at all, since the state at a charge of +1 may lie lower. (0/−1) isn't settled: it comes out 1.44 eV above the valence-band top and 3.34 eV below the conduction-band bottom, but would move towards the trapped hole's level by as much as that one is too deep. The crossing (0/−2) doesn't depend on that, and lies 1.56 eV above the valence-band top. (−1/−2) lies 1.68 eV above the valence-band top and 3.09 eV below the conduction-band bottom: its hole traps itself on a pair of O that were 2.80 Å apart. That comes from the closed shell's own orbital, counted from the band edge, which avoids the self-interaction that spreads such a carrier. This level moves with that edge, so HSE06's shift is no part of its depth.", "At a charge of −2, its 6 nearest O (at first 2.34 to 2.40 Å away) move by 0.1 to 0.5 Å outwards. At a charge of 0, its 6 nearest O (at first 2.34 to 2.40 Å away) move by up to 0.4 Å outwards, and two O have formed a bond of 1.50 Å. At a charge of +2, one O atom nearby moves 2.4 Å, into the empty site, and then has 2 O at 1.46 Å. At a charge of +3, with one unpaired electron and 80% of the atoms' spin on two O, one O atom nearby moves 3.1 Å, into the empty site, and then has 2 O at 1.32 to 1.43 Å. At a charge of −1 the defect has the trapped hole. It is shared by two O, which close from 2.80 to 2.29 Å and hold 38% of its orbital each.", "Formation energy, not settled: 2.59 eV with the Fermi level in mid-gap (2.17 eV at the valence-band top and −2.19 eV at the conduction-band bottom), under the conditions of growth that favour the defect most, with a chemical potential, counted from the element at 0 K, of −6.73 eV for Ca, in equilibrium with O₂ gas at 1000 K and 1 bar and solid CaV₂O₆ from the Materials Project. Under the conditions that favour it least, it costs 2.85 eV more. Where the energy is below zero, the defect would form until it had moved the Fermi level.", "At a charge of −1 the defect can capture an electron from the conduction-band bottom, which frees 3.09 eV. Its luminescence isn't settled, since its levels aren't, so these numbers are only for information. The atoms then move, by 3.3 amu^½ Å in mass-weighted distance, and give 1.23 eV to phonons, so the emission peaks at 1.86 eV. Of that relaxation, 0.33 eV is the correction for the cell's size, mostly for the ions' polarisation beyond it. The motion and its forces are only those within the cell. By the forces that set off that motion, the phonons' mean energy is 74 meV, and so the Huang–Rhys factor is 17. That makes the band 0.71 eV wide at half its height in the cold, and 0.75 eV at 300 K. The two states' parabolas cross 0.71 eV up, which is the classical barrier to capture without light. Any error in HSE06's gap passes into these energies.", "At a charge of +4, +3, +2, +1 and 0 at least one starting structure didn't settle, or rearranged the whole cell, and is left out. At a charge of 0 or above, the vacancy's holes can bond the anions around it in many ways. So further starting structures brought those anions together, or moved one towards the empty site. The most promising new structures, if any, were also relaxed in r²SCAN, and count where it finds them clearly lower. A still lower one isn't ruled out. That near the valence-band top, and at so high a charge, (+3/+2) may not lie in the gap at all, given the error of the correction for the cell's size.", "These further numbers aren't settled. A state at a charge of +1 isn't counted, since the whole cell rearranged. If it is counted, then by r²SCAN's own states, at +4, +3, +2, +1, 0, −1 and −2, without the trapped one, the metastable (+2/+1) lies 1.01 eV above the valence-band top, and the uncounted state at a charge of +1 misses being stable by 0.02 eV."], "on_the_method": {"known_error": "This sort of defect wasn't checked systematically, but donors' levels deeper than 0.1 eV were 0.4 eV from measured ones on average, and anion vacancies' 0.6 eV; formation energies were 0.5 eV off for Schottky and Frenkel pairs, nearly all in halides, and a like calculation of neutral oxygen vacancies was 0.8 eV off."}}, "run_times": {"this_property": ["Our DFT code, r²SCAN single point (11 atoms, 60 k-points): 8 s on 4 vCPUs (AMD EPYC).", "Our DFT code, HSE06 single point with band energies (11 atoms, 36 k-points, bands at 4 k-points): 43 s on 16 vCPUs (AMD EPYC).", "Our DFT code, r²SCAN single point with band energies (11 atoms, 135 k-points, bands at 4 k-points): 10 s on 4 vCPUs (AMD EPYC).", "Our DFT code, r²SCAN DFPT Γ-point phonons, permittivity and Born charges with their ground state (11 atoms, 60 k-points, further k-points of its own for the field's response): 19 s on 16 vCPUs (AMD EPYC).", "pydefect, finite-size charge corrections, 42 runs: 2 to 4 s each on 4 vCPUs, summing to 91 s.", "Its runs, timed or not, include those on the perfect crystal, and any on an element, but not those behind its hull of competing phases."]}}